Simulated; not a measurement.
{"formula": "Cr2NiPd6", "space_group": "Fmmm", "property": "magnetocrystalline anisotropy and orbital moments", "method": {"name": "r²SCAN with spin–orbit coupling, in the projected form, by second variation, summed by tetrahedra", "program": "dft", "known_error": "On 20 ferromagnetic metals in our tests, given their measured structures and orders, it had the measured easy direction for 16 and the anisotropy constant within a factor of two for 10, but another order can reverse its sign. r²SCAN has no unique form for spins that can tilt. On 60 random magnets with small cells, in the DFT code but with smearing, older PAW data and coarser k-meshes, the spin–orbit part in its multicollinear form, which we trust less, differed from the projected form's by a median of 21%, and had the other sign for 6. In the projected form, second variation came within 10% of self-consistent runs for 56 of the 58 of those that had both."}, "notes": ["The anisotropy is for 0 K, and includes the dipolar energy. We haven't tested the orbital moments against measurements.", "An element's sites are numbered as they come in the structure.", "The remaining notes are on the crystal's structure and ground state.", "r²SCAN puts the magnetic metals Cr, Fe and Co too low in energy beside many of their compounds, so one that has been made can seem unstable, most of all where that element is among its competing phases.", "r²SCAN can give a metal moments that are too large, or that the real one lacks, and can choose the wrong order."], "structure": {"cell": {"a": 3.879, "b": 11.299, "c": 11.669}, "sites": [["Cr", "8i", 0, 0, 0.3358], ["Ni", "4a", 0, 0, 0], ["Pd", "8h", 0, 0.3412, 0], ["Pd", "16m", 0, 0.1592, 0.1661]], "relaxed_in": "r²SCAN", "starting_structure": "a calculated one from the Alexandria database"}, "values": {"anisotropy_constant_MJ_per_m3": 1.44, "anisotropy_energy_meV_per_magnetic_atom": 0.38, "easy_axis": "b", "direction_is_clear_of_the_k_point_error": true, "orbital_moments_μB": {"spins along b": {"Cr": 0.006, "Ni": 0.049, "Pd1": -0.002, "Pd2": 0.001}, "spins along c": {"Cr": 0.025, "Ni": 0.057, "Pd1": -0.001, "Pd2": -0.007}}}, "ground_state": {"method": "r²SCAN", "program": "dft", "energy_above_hull_meV_per_atom": 33, "magnetic_order": "antiferromagnetic"}, "notes_on_the_results": {"notes": ["In the calculated order, spins are parallel out to 2.73 Å, and opposed in all of the Cr–Cr pairs at 2.79 Å and in none at 3.83 Å. The real crystal's pattern can be another.", "Spin–orbit coupling is added to the collinear state by second variation. In r²SCAN the spin moments within atomic spheres are Cr ±3.03, Ni ±0.90, Pd1 ±0.05, Pd2 ±0.04 μB. The magnetic atoms are taken to be those of Cr and Ni.", "The easiest direction is b. Spins along c cost 0.383 meV per magnetic atom more, and along a, the hardest, 0.390. The barrier between the first two is K = 1.44 MJ/m³, to within about 0.06 from the k-points and how they are summed.", "In meV per magnetic atom, the energy along c less that along b is made of +0.347 from spin–orbit coupling in second variation with smearing, +0.009 from removing the smearing and +0.027 from the dipolar fields between the atoms (without a sample's shape). Half the change in each element's spin–orbit energy is Cr +0.118, Ni +0.046, Pd +0.173. That splits what two elements cause together equally between them, and would add up to the first part if second order were exact.", "Orbital moments are means over a site's atoms, projected on orthogonalised (Löwdin) atomic orbitals, in second variation, and positive where parallel to the atom's spin.", "The dipolar part is summed over the spin density of the run without spin–orbit coupling. It leaves out each atom's field on itself, taking an atom to be all the points that lie nearest to it.", "In its projected form, r²SCAN sees the spin density only along the direction that is being tested, so a tilt of the spins away from that direction has no exchange field.", "The finest k-mesh has 1,536 points. The directions' energies are summed on it by tetrahedra, which have no smearing but converge more slowly with the k-mesh. The density, the spin and orbital moments and the elements' shares have a Gaussian smearing of 0.1 eV. The PAW data and the cutoff, of 528 eV, are the defaults of the DFT code."]}, "run_times": {"this_property": ["r²SCAN single point (18 atoms, 192 k-points, spin-polarised): 26 s on 16 vCPUs (Intel Xeon).", "NumPy and SciPy, dipolar sum over the spin density: 6 s on 16 vCPUs (Intel Xeon).", "r²SCAN single point with force-theorem magnetic anisotropy, continued from the converged state, 2 runs (18 atoms, 192 k-points, spin-polarised): 87 s and 5.2 min (1,536-point k-mesh for the non-self-consistent bands) on 16 vCPUs (Intel Xeon).", "Together these used 1.9 vCPU-hours."]}}